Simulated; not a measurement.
{"formula": "Cs2Zn3NpF12", "space_group": "R-3m", "property": "orbital make-up of the electronic states", "method": {"name": "r²SCAN+U (U = 1 eV on Np), with Löwdin's projections of the states", "program": "dft", "known_error": "We haven't tested it with a U on an f shell, and without a U another choice of orbitals often changes a share by 10 to 60% of itself, and typically moves a centre by 0.1 eV, or by 0.3 for an early metal's d and 0.7 for a metal's p."}, "notes": ["The DFT code projects the states on free atoms' orbitals, made orthogonal by Löwdin's method, and our own script averages over energy, so counts and shares are approximate.", "A shell's centre is the mean energy of the middle 80% of its filled states, over all its element's atoms, and its marks are the means around their 10% and 90% points. Its count includes its share of the bonds, so a formally empty shell has one too.", "What a shell has below the lowest energy that is counted, as in the 2s bands of N, O and F, is left out, so its count can be short.", "In our tests against measurement (in arXiv:1505.05245 and arXiv:2007.11150), r²SCAN put the d states of Zn and Cd 1.6 to 3.2 eV too high.", "Energies are from the valence-band top, and states are counted down to −12 eV, or −17 for Cs 5p and Zn 3d. A shell may have gaps between its marks, so its centre is a mean and needn't be a level. Weight in a distant band can pull a mark far out, and the centre too.", "The U lowers the filled states of the shell that it acts on and raises the empty ones, so these figures depend on its size.", "In reality the 5f states of Np are much changed by spin–orbit coupling and by correlation, which are left out, so their figures are only a rough guide.", "The shares of the highest filled and the lowest empty state are means over any states that are degenerate with them. Those within 0.3 eV can differ, since a flatter band nearby can outweigh that state.", "The rest of the states lies in shells that aren't named, such as most elements' outer s, or in no orbital, as between the atoms. Most metals' empty p shells aren't projected on, so their neighbours' counts and shares take in part of that weight.", "The empty d shell of Cs isn't projected on, so the other atoms' shares take in part of that weight.", "The d shell of Np is wide enough to take in part of the neighbours' states, so its weight in the filled states can be too high.", "These states are calculated without spin–orbit coupling, which would split Cs 5p.", "The remaining notes are on the crystal's structure and ground state.", "The ground state's moments on neptunium are the spins alone, without the orbital moments that spin–orbit coupling brings. The real moments on neptunium, and their order, may be quite different, or they may vanish.", "r²SCAN+U can choose the wrong magnetic order, or give one to a crystal that really has none."], "caution": "The crystal's structure or ground state is in some doubt; see the notes after the results.", "values": {"filled_shells": {"Cs 5p": {"electrons_per_atom": 6.0, "centre_eV": -6.84, "lower_mark_eV": -7.2, "upper_mark_eV": -6.2}, "Zn 3d": {"electrons_per_atom": 9.9, "centre_eV": -3.66, "lower_mark_eV": -5.4, "upper_mark_eV": -1.7}, "Np 6d": {"electrons_per_atom": 1.2, "centre_eV": -4.99, "lower_mark_eV": -6.1, "upper_mark_eV": -3.6}, "Np 5f": {"electrons_per_atom": 3.6, "centre_eV": -1.29, "lower_mark_eV": -4.4, "upper_mark_eV": -0.5}, "F 2p": {"electrons_per_atom": 5.7, "centre_eV": -3.69, "lower_mark_eV": -5.5, "upper_mark_eV": -1.9}}, "shares_within_0.3_eV_of_the_valence_band_top_percent": {"F 2p": 58, "Zn 3d": 41, "the rest": 1}, "shares_within_0.3_eV_of_the_conduction_band_bottom_percent": {"Np 5f": 94, "F 2p": 5, "the rest": 1}, "shares_of_the_highest_filled_state_percent": {"F 2p": 60, "Zn 3d": 40}, "shares_of_the_lowest_empty_state_percent": {"Np 5f": 90, "F 2p": 8, "the rest": 2}, "other_spins_edge_below_the_valence_band_top_eV": 0.0, "other_spins_edge_above_the_conduction_band_bottom_eV": 0.26, "top_and_bottom_have_opposite_spins": false}, "structure": {"cell": {"a": 7.476, "c": 19.397}, "sites": [["Cs", "6c", 0, 0, 0.4009], ["Zn", "9d", 0.5, 0, 0.5], ["Np", "3a", 0, 0, 0], ["F", "18h", 0.1297, 0.8703, 0.1727], ["F", "18h", 0.1452, 0.8548, 0.9434]], "relaxed_in": "r²SCAN+U (U = 1 eV on Np)", "starting_structure": "a calculated one from the Alexandria database"}, "ground_state": {"method": "r²SCAN+U", "program": "dft", "energy_above_hull_meV_per_atom": 29, "magnetic_order": "ferromagnetic", "kind_of_order_is_decided_in_this_method": false}, "notes_on_the_results": {"notes": ["The highest energy at which Cs 5p holds most of the states is −6.47 eV, and the next band begins 0.10 eV above that.", "The remaining notes are on the crystal's structure and ground state.", "The magnetic order is undecided, since the lowest states are too close to rank with confidence. The spins lie 7.5 Å or more apart and hardly couple, so they would be paramagnetic at all but the lowest temperatures.", "The electrons with a U may settle in several states, and this is the lowest that a search found in this cell."]}, "run_times": {"this_property": ["r²SCAN+U single point with density of states (18 atoms, 4×4×4 k-mesh, 9×9×9 k-mesh for the density of states, spin-polarised): 48 s on 16 vCPUs (Intel Xeon)."]}}